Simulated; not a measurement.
{"series": "Re in the voids of amorphous diborides", "what_changes": "the metal", "about": "These values are gathered from the members' own records, and the series may have further members that aren't given here. A pair of members is compared in the methods that have both. The methods disagree on it if two put it in opposite orders, each by more than any stated margin, and it's otherwise too close to tell if one is within that margin. Signs are counted likewise. A percentage is null where the mean size is within the margin. Agreement between methods doesn't show that they're right.", "quantities": [{"quantity": "the mean solution energy of an extra atom that was put into a void, against its element, in eV", "methods_and_checks": ["Plane-wave PAW DFT, on paths that a learned potential proposed, in cells of 100 to 120 atoms that learned potentials quenched. The other methods are single points on them, and PBEsol's and RPBE's are scaled to their own volumes. This missed its check. It rests on three loose measurements of Cu's activation energy, with a mark of 25% on average. The last probably includes the energy of solution, and our mean top over the element is 58% under it. We found no value that we could use for amorphous Ta–N, Ta–Si–N, Ti–Si–N, W–N or a carbide. In 32 scored cases in metallic glasses the same barrier was on average 53% off, and too low in all. So these single hops' barriers and rates shouldn't be taken for those of long-range diffusion. No solution energy was checked. Sites differ, so in nitrides and carbides a case's mean solution energy has a standard error of about 0.24 eV (34% of its typical size), and its mean barrier one of 0.23 eV (18%). In other hosts those are 0.16 eV (26%) and 0.18 eV (16%)."], "members": [{"member": "amorphous TiB₂", "note": "In 1 of 6 places it took a host atom's site. Its record has doubts on 3 of 6 places.", "PBEsol": -0.5, "RPBE": -0.33}, {"member": "amorphous ZrB₂", "note": "In 2 of 6 places it took a host atom's site.", "PBEsol": 0.04, "RPBE": 0.04}, {"member": "amorphous TaB₂", "note": "In 3 of 6 places it took a host atom's site. Its record has doubts on 2 of 6 places.", "r²SCAN": 0.21, "RPBE": 0.18}]}, {"quantity": "the mean barrier of the lowest single hop that was found from where it came to rest, in eV", "methods_and_checks": ["Plane-wave PAW DFT, on paths that a learned potential proposed, in cells of 100 to 120 atoms that learned potentials quenched. The other methods are single points on them, and PBEsol's and RPBE's are scaled to their own volumes. This missed its check. It rests on three loose measurements of Cu's activation energy, with a mark of 25% on average. The last probably includes the energy of solution, and our mean top over the element is 58% under it. We found no value that we could use for amorphous Ta–N, Ta–Si–N, Ti–Si–N, W–N or a carbide. In 32 scored cases in metallic glasses the same barrier was on average 53% off, and too low in all. So these single hops' barriers and rates shouldn't be taken for those of long-range diffusion. No solution energy was checked. Sites differ, so in nitrides and carbides a case's mean solution energy has a standard error of about 0.24 eV (34% of its typical size), and its mean barrier one of 0.23 eV (18%). In other hosts those are 0.16 eV (26%) and 0.18 eV (16%)."], "members": [{"member": "amorphous TiB₂", "note": "In 1 of 6 places it took a host atom's site. Its record has doubts on 3 of 6 places.", "r²SCAN": 2.33, "PBEsol": 2.27, "RPBE": 2.17}, {"member": "amorphous ZrB₂", "note": "In 2 of 6 places it took a host atom's site.", "r²SCAN": 2.79, "PBEsol": 2.76, "RPBE": 2.66}, {"member": "amorphous TaB₂", "note": "In 3 of 6 places it took a host atom's site. Its record has doubts on 2 of 6 places.", "r²SCAN": 2.64, "PBEsol": 2.63, "RPBE": 2.5}], "agreement": {"margin": 0.05, "all methods": {"on_each_member's_sign": {"agree": 3, "disagree": 0}, "on_each_pair's_order": {"agree": 3, "disagree": 0}}, "PBEsol against r²SCAN": {"on_each_member's_sign": {"agree": 3, "disagree": 0}, "on_each_pair's_order": {"agree": 3, "disagree": 0}, "mean_difference": -0.0333, "mean_absolute_difference_as_percent_of_the_mean_size": 1.3, "mean_absolute_difference_in_changes_between_members_as_percent_of_their_mean_size": 10.9}, "RPBE against r²SCAN": {"on_each_member's_sign": {"agree": 3, "disagree": 0}, "on_each_pair's_order": {"agree": 3, "disagree": 0}, "mean_difference": -0.143, "mean_absolute_difference_as_percent_of_the_mean_size": 5.5, "mean_absolute_difference_in_changes_between_members_as_percent_of_their_mean_size": 6.5}}}, {"quantity": "the mean energy at that hop's top, against the guest's element, in eV", "methods_and_checks": ["Plane-wave PAW DFT, on paths that a learned potential proposed, in cells of 100 to 120 atoms that learned potentials quenched. The other methods are single points on them, and PBEsol's and RPBE's are scaled to their own volumes. This missed its check. It rests on three loose measurements of Cu's activation energy, with a mark of 25% on average. The last probably includes the energy of solution, and our mean top over the element is 58% under it. We found no value that we could use for amorphous Ta–N, Ta–Si–N, Ti–Si–N, W–N or a carbide. In 32 scored cases in metallic glasses the same barrier was on average 53% off, and too low in all. So these single hops' barriers and rates shouldn't be taken for those of long-range diffusion. No solution energy was checked. Sites differ, so in nitrides and carbides a case's mean solution energy has a standard error of about 0.24 eV (34% of its typical size), and its mean barrier one of 0.23 eV (18%). In other hosts those are 0.16 eV (26%) and 0.18 eV (16%)."], "members": [{"member": "amorphous TiB₂", "note": "In 1 of 6 places it took a host atom's site. Its record has doubts on 3 of 6 places.", "r²SCAN": 1.95, "PBEsol": 1.78, "RPBE": 1.84}, {"member": "amorphous ZrB₂", "note": "In 2 of 6 places it took a host atom's site.", "r²SCAN": 2.81, "PBEsol": 2.8, "RPBE": 2.7}, {"member": "amorphous TaB₂", "note": "In 3 of 6 places it took a host atom's site. Its record has doubts on 2 of 6 places.", "r²SCAN": 2.85, "PBEsol": 2.65, "RPBE": 2.68}], "agreement": {"margin": 0.05, "all methods": {"on_each_member's_sign": {"agree": 3, "disagree": 0}, "on_each_pair's_order": {"agree": 2, "disagree": 0, "too_close_to_tell": 1}}, "PBEsol against r²SCAN": {"on_each_member's_sign": {"agree": 3, "disagree": 0}, "on_each_pair's_order": {"agree": 2, "disagree": 0, "too_close_to_tell": 1}, "mean_difference": -0.127, "mean_absolute_difference_as_percent_of_the_mean_size": 5.0, "mean_absolute_difference_in_changes_between_members_as_percent_of_their_mean_size": 21.1}, "RPBE against r²SCAN": {"on_each_member's_sign": {"agree": 3, "disagree": 0}, "on_each_pair's_order": {"agree": 2, "disagree": 0, "too_close_to_tell": 1}, "mean_difference": -0.13, "mean_absolute_difference_as_percent_of_the_mean_size": 5.1, "mean_absolute_difference_in_changes_between_members_as_percent_of_their_mean_size": 6.7}}}]}